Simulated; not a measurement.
{"formula": "Gd3Cu2Ge4", "space_group": "C2/m", "property": "electric field gradients and quadrupole couplings", "method": {"name": "r²SCAN", "program": "dft", "known_error": "In our tests on 74 crystals, none a known magnet or with a U, 83 quadrupole couplings lay typically 10% from the measured ones, but small ones can be far off, and in four salts with nearly degenerate d orbitals Fe's Mössbauer splittings were mostly 1.6 to 3 times too large."}, "notes": ["The gradients are for atoms at rest. Vzz is the tensor's principal value of largest size. A coupling is the size of eQVzz/h, for the isotope's tabulated quadrupole moment Q (Stone, IAEA, INDC(NDS)-0833, 2021). A site's number counts its element's sites in the structure's order.", "Spin–orbit coupling is left out, which can move the gradients at and beside Gd. In our tests it moved some heavy elements' by next to nothing, and Bi's in Bi₂Se₃ by over half.", "The gradient at Gd1 and Gd2 is less sure than the known error says: in our tests on three metals, Gd's was 0.4 to 1.6 times the measured one.", "The gradients are those of the magnetic state, whose order, uneven filling of the orbitals or slight distortion can give a site a gradient or an asymmetry that the structure's symmetry forbids. Where it makes a site's atoms differ, the largest is given. An NQR line leaves out the hyperfine field of that order, which would split it.", "The remaining notes are on the crystal's structure and ground state.", "r²SCAN can choose the wrong magnetic order in a metal."], "values": {"sites": {"Gd1": {"Vzz_1e21_V_per_m2": 5.35, "asymmetry": 0.24, "isotope": "155Gd", "quadrupole_coupling_size_MHz": 164, "highest_NQR_line_MHz": 83.0}, "Gd2": {"Vzz_1e21_V_per_m2": -2.78, "asymmetry": 0.13, "isotope": "155Gd", "quadrupole_coupling_size_MHz": 85.2, "highest_NQR_line_MHz": 42.7}, "Cu": {"Vzz_1e21_V_per_m2": 3.08, "asymmetry": 0.57, "Vzz_axis": "at 86° to its shortest bond (to Ge)", "isotope": "63Cu", "quadrupole_coupling_size_MHz": 16.4, "highest_NQR_line_MHz": 8.62}, "Ge1": {"Vzz_1e21_V_per_m2": 8.73, "asymmetry": 0.26, "isotope": "73Ge", "quadrupole_coupling_size_MHz": 41.4, "highest_NQR_line_MHz": 6.86}, "Ge2": {"Vzz_1e21_V_per_m2": 10.6, "asymmetry": 0.55, "isotope": "73Ge", "quadrupole_coupling_size_MHz": 50.4, "highest_NQR_line_MHz": 8.2}}}, "structure": {"cell": {"a": 10.837, "b": 4.164, "c": 8.18, "beta": 101.44}, "sites": [["Gd", "2a", 0, 0, 0], ["Gd", "4i", 0.3386, 0, 0.3321], ["Cu", "4i", 0.3899, 0, 0.7164], ["Ge", "4i", 0.0631, 0, 0.387], ["Ge", "4i", 0.2865, 0, 0.9395]], "relaxed_in": "r²SCAN", "starting_structure": "a guess, made by putting other elements into another crystal's structure, and relaxing or resizing it with learned potentials"}, "ground_state": {"method": "r²SCAN", "program": "dft", "energy_above_hull_meV_per_atom": 0, "magnetic_order": "ferromagnetic"}, "notes_on_the_results": {"notes": ["By Löwdin's projections, Cu's d orbitals hold 9.69 electrons, and dxy + dx²−y² − (dxz + dyz)/2 − dz² is −0.07, with z along the axis of Vzz. These counts move charge from anions to cations, so they compare only between sites with like neighbours, and to about 0.03 electron. A positive imbalance makes Vzz more positive, but uneven p orbitals, which aren't counted, often outweigh it.", "At Gd1, Gd2, Ge1 and Ge2, a coarser mesh of k-points may change the gradient by up to a quarter, or by 0.04 × 10²¹ V/m² where it is small."]}, "run_times": {"this_property": ["r²SCAN single point with electric field gradients, 2 runs (9 atoms, spin-polarised): 90 s (1,176 k-points) and 5.7 min (2,430 k-points) on 16 vCPUs.", "r²SCAN single point (9 atoms, 480 k-points, spin-polarised): 44 s on 16 vCPUs (AMD EPYC).", "Together these used 2.1 vCPU-hours."]}}